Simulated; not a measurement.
{"formula": "ZnInAlSe4", "space_group": "I-4", "property": "dielectric response", "method": {"name": "r²SCAN perturbation theory for the field, and r²SCAN+rVV10 finite displacements for the vibrations, at 0 K", "program": "dft", "known_error": "In our tests against measurements, in r²SCAN, electronic permittivities of main-group and closed-shell compounds were typically 4% too high (65 crystals), and static ones under 20 were 4% off (85, mostly measured at room temperature)."}, "notes": ["The indices and the reflectance, at normal incidence, hold well below the gap and above the vibrations, and the polarisability is by Clausius and Mossotti's relation. A single permittivity is a mean over directions, and the single index and the reflectance follow from the mean electronic permittivity. The principal indices are listed lowest first, and the birefringence is their spread.", "Tensors have x along a and y in the plane of a and b, and a Born tensor is that of the atom at its site's listed position, with a row for each direction of the field.", "The listed frequencies are harmonic, at Γ and transverse, with each degenerate set given once. Stability away from Γ wasn't calculated.", "The static permittivity is for a cell that keeps its shape, so it leaves out any part from a piezoelectric strain.", "The remaining notes are on the crystal's structure and ground state.", "The gap in r²SCAN+rVV10 is typically 20 to 30% too narrow, by our tests."], "structure": {"cell": {"a": 5.711, "c": 10.931}, "sites": [["Zn", "2a", 0, 0, 0], ["In", "2b", 0, 0, 0.5], ["Al", "2c", 0, 0.5, 0.25], ["Se", "8g", 0.2337, 0.2449, 0.8614]], "relaxed_in": "r²SCAN+rVV10", "starting_structure": "a calculated one, made by putting other elements into a structure from the Materials Project or the Crystallography Open Database and relaxing it with the learned potential PET-OMat"}, "values": {"static_permittivity": 9.28, "electronic_permittivity": 6.24, "ionic_permittivity": 3.05, "refractive_index": 2.5, "principal_refractive_indices": [2.494, 2.499, 2.499], "birefringence": 0.005, "reflectance_below_the_gap": 0.183, "electronic_polarisability_Å3_per_formula_unit": 27.1, "static_permittivity_tensor": [[9.32, 0, 0], [0, 9.32, 0], [0, 0, 9.21]], "electronic_permittivity_tensor": [[6.25, 0, 0], [0, 6.25, 0], [0, 0, 6.22]], "born_charges_e": [{"site": "Zn", "mean": 2.09, "tensor": [[2.17, 0.26, 0], [-0.26, 2.17, 0], [0, 0, 1.93]]}, {"site": "In", "mean": 2.82, "tensor": [[2.88, -0.36, 0], [0.36, 2.88, 0], [0, 0, 2.7]]}, {"site": "Al", "mean": 2.46, "tensor": [[2.26, 0.25, 0], [-0.25, 2.26, 0], [0, 0, 2.87]]}, {"site": "Se", "mean": -1.84, "tensor": [[-1.77, -0.42, 0.39], [-0.34, -1.89, -0.43], [0.51, -0.5, -1.88]]}], "infrared_active_frequencies_cm-1": [74, 78, 101, 133, 193, 210, 210, 229, 321, 367], "permittivity_that_each_adds": [0.5, 0.06, 0.14, 0.07, 0.28, 0.76, 0.57, 0.0, 0.3, 0.36], "other_optical_frequencies_cm-1": [138, 184, 206], "highest_polar_longitudinal_frequency_cm-1": 384}, "ground_state": {"method": "r²SCAN+rVV10", "program": "dft", "energy_above_hull_meV_per_atom": 0, "magnetic_order": "none"}, "notes_on_the_results": {"notes": ["Of the 3.05 that the ions add to the mean permittivity, 0.76 comes from the vibration at 210 cm⁻¹ (kinetic energy 65% Se and 31% In), 0.57 from that at 210 cm⁻¹ (39% Zn, 35% Se and 25% In) and 0.50 from that at 74 cm⁻¹ (66% Se, 21% In and 11% Zn). The polar vibrations' mean frequency, weighted by what each adds and taken over inverse squares, is 137 cm⁻¹.", "The lowest optical vibration's kinetic energy is 66% Se, 21% In and 11% Zn, and the highest one's 84% Al and 16% Se."]}, "run_times": {"this_property": ["r²SCAN+rVV10 finite-difference Γ-point phonons with their ground state (7 atoms, 75 k-points): 93 s on 4 vCPUs (Intel Xeon 6975P-C).", "r²SCAN DFPT permittivity and Born charges with their ground state (7 atoms, 75 k-points, 7×7×7 k-mesh for the density and further k-points of its own for the field's response): 2.1 min on 4 vCPUs (Intel Xeon 6975P-C).", "Together these used 15 vCPU-minutes."]}}